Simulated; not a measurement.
{"material": "amorphous Si₇₄Mg₁₈Ti₈ oxide", "family": "silicate glasses and oxynitrides", "design": {"base": "Si", "second": "Ti", "second_percent": 8, "third": "Mg", "third_percent": 18, "fourth": null, "fourth_percent": 0, "nitrogen": 0}, "nominal_atomic_percent": {"Mg": 6.38, "O": 64.54, "Si": 26.24, "Ti": 2.84}, "method": "The learned potential PET-MAD-S 1.6 cooled 6 melts of about 100 atoms (starting temperature 3700 to 4400 K) at 81 to 96 K/ps, with its pressure corrected to DFT's, to 45% of their starting temperature, and then to 300 K in a few ps. r²SCAN+rVV10 then relaxed each glass's atoms and volume at 0 K. Springs kept the hot anions from pairing. So fast a quench leaves more disorder than a real glass has, and the composition may really crystallise or unmix. VASP then calculated the cells in r²SCAN+rVV10 at one k-point, without spin. A cell counts as relaxed if no force is over 0.15 eV/Å. A learned potential proposes how the ions follow a strain or a field, and directions in which it slides are pinned. That can leave one cell's modulus a fifth too high. The moduli are Voigt's averages, an upper bound. Neighbours are counted within 1.32 times the cation's usual distance to its three nearest anions, and their means are over the cations. The mean bond length averages each kind of bond's median. The formation energy is from the elements' crystals and molecules, whose runs had their own cutoff and k-meshes, with no correction. The electrons' responses are plain r²SCAN's. The spectrum is of independent electrons on a finer mesh, with the empty bands raised by HSE06's shift. Tauc's line is fitted where α is 30,000 to 100,000 per cm, and no gap is given where it ends well below the cells' lowest transitions. The index is at 633 nm, from ε∞ in a finite field, with that spectrum's dispersion.", "check_against_measurements": {"summary": "Against measurements on dense films and bulk glasses of oxides and oxynitrides, this method's mean error, and its root-mean-square error in a change, were: density 1% low and 5% (45 cases); Young's modulus 18% low and 21% (29 cases); index 1% high and 3% (34 cases); dielectric constant κ 3% low and 37% (76 cases); Tauc gap 13% low and 23% (31 cases, and 1 with no value). Over amorphous materials of all sorts, they were 1% high and 2% for 50 bond lengths, and 1% high and 13% for 53 coordination numbers. No formation energy or thermal conductivity was compared.", "properties": {"density": {"bar": "met", "least_change_taken_as_resolved": "12%"}, "Young's modulus": {"bar": "missed, with an error in a change of 21% (23% among films), against a bar of 11% and 64% for predicting no change", "least_change_taken_as_resolved": "26%"}, "refractive index": {"bar": "missed, with an error in a change of 4.1% among films, against a bar of 3.5% and 19% for predicting no change", "least_change_taken_as_resolved": "7%"}, "dielectric constant κ": {"bar": "missed, with an error in a change of 37% (45% among films), against a bar of 15% and 90% for predicting no change", "least_change_taken_as_resolved": "57%"}, "Tauc gap": {"bar": "missed, with an error in a change of 23%, against a bar of 9% and 39% for predicting no change", "least_change_taken_as_resolved": "26%"}, "mean bond length": {"bar": "missed, with an error in a change of 2.7% among films, against a bar of 2% and 22% for predicting no change", "least_change_taken_as_resolved": "4%"}, "mean coordination number": {"bar": "missed, with an error in a change of 13% (15% among films), against a bar of 10% and 69% for predicting no change", "least_change_taken_as_resolved": "17%"}}}, "density_g_per_cm3": {"mean": 2.434, "standard_error": 0.042, "cells": 6}, "youngs_modulus_gpa": {"mean": 65.181, "standard_error": 2.44, "cells": 6}, "refractive_index": {"mean": 1.547, "standard_error": 0.017, "cells": 4}, "static_dielectric_constant": {"mean": 5.116, "standard_error": 0.293, "cells": 4}, "tauc_gap_ev": {"mean": 4.957, "standard_error": 0.187, "cells": 4}, "mean_coordination": {"mean": 4.123, "standard_error": 0.02, "cells": 6}, "mean_bond_length_angstrom": {"mean": 1.718, "standard_error": 0.006, "cells": 6}, "formation_energy_ev_per_atom": {"mean": -2.974, "standard_error": 0.009, "cells": 6}, "reuss_lower_bound_on_youngs_modulus_gpa": 53.872, "neighbours": {"Mg": {"O": {"number": 4.447, "median_distance_angstrom": 2.026}}, "O": {"Mg": {"number": 0.438, "median_distance_angstrom": 2.026}, "Si": {"number": 1.63, "median_distance_angstrom": 1.621}, "Ti": {"number": 0.197, "median_distance_angstrom": 1.834}}, "Si": {"O": {"number": 4.006, "median_distance_angstrom": 1.621}}, "Ti": {"O": {"number": 4.471, "median_distance_angstrom": 1.834}}}, "spectrum": {"note": "Near and below the gap it includes the defect states that so fast a quench leaves.", "photon_energy_ev": [4.0, 4.5, 5.0, 5.5, 6.0, 6.5, 7.0, 7.5, 8.0], "epsilon_2": [0.001, 0.006, 0.018, 0.121, 0.314, 0.553, 0.57, 0.595, 0.676]}, "notes_on_the_results": {"remarks": ["HSE06's highest filled and lowest empty levels at Γ, which may be a defect's, lie 5.28, 3.48, 4.03, 4.65 eV apart in the cells. It puts the six levels on each side of the gap 1.31 eV further apart, on average, than r²SCAN does.", "Tauc's line is fitted to the cells' mean r²SCAN spectrum of independent electrons, raised by that much, where α is 30,000 to 100,000 cm⁻¹. α first reaches 10,000 cm⁻¹ at 5.30 eV and 100,000 cm⁻¹ at 6.35 eV.", "The cells' own indices are 1.530, 1.591, 1.552, 1.514, and those cells' mean density is 2.432 g/cm³."]}, "run_times": ["melt and quench on the learned potential PET-MAD-S 1.6 (with VASP's single points, to correct its pressure), 6 runs (99 to 101 atoms): 6,391 to 7,716 s each on 4 vCPUs (AMD EPYC).", "r²SCAN+rVV10 relaxation in VASP, 6 runs (99 to 101 atoms): 350 to 1,284 s each on 16 vCPUs (AMD EPYC, Intel Xeon).", "r²SCAN response to a field in VASP, 4 runs (99 to 101 atoms): 1,536 to 3,238 s each on 16 vCPUs (AMD EPYC).", "r²SCAN+rVV10 force constants in VASP, 4 runs (99 to 101 atoms): 795 to 935 s each on 16 vCPUs (AMD EPYC, Intel Xeon).", "r²SCAN+rVV10 elastic constants in VASP, 6 runs (99 to 101 atoms): 700 to 1,388 s each on 16 vCPUs (AMD EPYC, Intel Xeon).", "HSE06 levels in VASP, 4 runs (99 to 101 atoms): 151 to 255 s each on 16 vCPUs (AMD EPYC, Intel Xeon).", "r²SCAN optical spectrum in VASP, 4 runs (99 to 101 atoms): 495 to 889 s each on 16 vCPUs (AMD EPYC).", "r²SCAN response to a field in VASP (again, by damped steps, as the Born charges had missed their sum rule), 2 runs (101 atoms): 1,793 to 2,005 s each on 16 vCPUs (AMD EPYC)."]}